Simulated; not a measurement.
{"material": "amorphous Dy₀.₆Al₀.₄O₁.₅ on monolayer WS₂", "family": "amorphous insulators on monolayer channels", "design": {"channel": "WS2", "host": "Dy", "guest": "Al", "share": 0.4, "nitrogen": 0}, "what": "one periodic stack of amorphous Dy₀.₆Al₀.₄O₁.₅ and monolayer WS₂, with two interfaces", "formula": "Al19Dy29W12H8O76S24", "method": "A stack is periodic, with one perfect trigonal prismatic sheet of 12 formula units between the two faces of a film of the insulator. The film was melted and quenched alone by the learned potential PET-MAD, with every mass set to 25 u, and four hydrogens on each face, which extra anions balance (two H₂O in an oxide). Restraints kept it within 21 Å, the anions apart, and each hydrogen on an anion near its face. That potential, with D3's dispersion, laid the sheet on the film and set the stack's height. Then r²SCAN+rVV10 relaxed its atoms for up to about eight steps at Γ, and r²SCAN at one other k-point lined up the sheet and the film's middle by the potentials at their atoms. The insulator's edges are medians over 6 cells of the glass alone, which PET-MAD quenched and r²SCAN relaxed. They are from PBE0 with 1/ε∞ of exact exchange, in one snapshot of PET-MAD's zero-point and 300 K vibrations. The sheet is cut from the 2H crystal, as r²SCAN+rVV10 relaxes that. Its edges are the free sheet's in HSE06, each moved as spin–orbit coupling moves r²SCAN's. The code is our DFT code, but for the crystal, the spin–orbit shifts and the glass's ε∞, which are VASP's.", "check_against_measurements": {"summary": "This method failed its check, against 20 barriers for holes by photoemission on MoS₂ and WS₂ of one or more layers. A change of insulator was 1.31 eV off (root mean square), where 0.5 was allowed and predicting no change gives 1.28. The values were 1.0 eV off, and the worst, one each of TiO₂ and ZnO, 2.5 eV. Three changes of channel on silica were 0.95 eV off, against 0.57. Six conduction edges by internal photoemission were from 0.4 eV too low to 1.4 eV too high. These figures are from before hydrogen was tethered to the anions in the melt. The channel's gap, which the barrier for electrons subtracts, is unchecked, as are the density, the permittivity and the bonds.", "properties": {}}, "known_limit": "Where our DFT code holds a lanthanide's 4f shell in the core, it uses pslibrary's PAW files with an added f projector. That projector was set by agreement with VASP, so a repeat in VASP isn't wholly independent.", "caveats": ["The barriers rest on the dipoles of the film's faces, which the potential and the assumed amount of hydrogen set, and the standard errors leave that out. The potential feels no long-range field, and nothing keeps a film unpolarised. So a stack's barriers are for the film's middle, between faces whose own can differ by 2 eV. An insulator that is grown on a sheet may meet it quite differently, and its screening of the sheet's gap isn't included.", "A stack has a gap if r²SCAN gives it over 0.3 eV at its one k-point. The others are averaged in, and the mean is unsound if they are the majority.", "The learned potential treated Dy as Y. DFT has Dy with its 4f shell in the core, so the edges leave out any 4f levels.", "By our own rule, a cell is partly crystallised if its cations' strongest Bragg peak is over half a perfect crystal's. Glassy ones have 0.15 to 0.4 of it, and some lie between.", "The hybrid's gaps of these glasses can miss those of real films by about 2 eV either way. Silica's is 9.9 eV against a measured 8.9 (Afanas'ev and Stesmans, 2000).", "The quick quench leaves defects in some films, such as molecules of water, or silicon with under four anions."], "this_stack": {"electron_barrier_ev": 3.565, "hole_barrier_ev": 0.602, "r2scan_gap_at_one_k_point_ev": 1.392}, "mean_of_all_stacks": {"electron_barrier_ev": 2.93, "hole_barrier_ev": 1.237, "percent_with_a_gap": 100.0}, "partly_crystallised": false, "strongest_bragg_peak_of_the_cations": 0.188, "closest_pair_across_without_hydrogen": {"atoms": "S–O", "angstrom": 2.97}, "hydrogens_on_no_anion": 0, "oxygens_with_two_or_more_hydrogens": 1, "quench_ps": 14.1, "structure_from_learned_potential": {"lattice_angstrom": [[10.97, 0.0, 0.0], [-5.485, 9.5, 0.0], [0.0, 0.0, 24.965]], "sites_fractional": [["W", 0.1772, 0.6577, 0.0611], ["S", 0.8443, 0.3247, 0.9992], ["S", 0.8432, 0.3257, 0.1243], ["W", 0.3429, 0.9915, 0.0616], ["S", 0.0098, 0.6578, 0.9987], ["S", 0.0116, 0.6576, 0.1233], ["W", 0.1762, 0.1579, 0.0618], ["S", 0.8441, 0.8253, 0.9989], ["S", 0.8421, 0.8234, 0.1234], ["W", 0.3431, 0.491, 0.061], ["S", 0.0104, 0.1584, 0.9993], ["S", 0.0103, 0.158, 0.1248], ["W", 0.5109, 0.8262, 0.0607], ["S", 0.1764, 0.4905, 0.9988], ["S", 0.1786, 0.4925, 0.1245], ["W", 0.5092, 0.3246, 0.0607], ["S", 0.1743, 0.9899, 0.9998], ["S", 0.1763, 0.9911, 0.1242], ["W", 0.6767, 0.6574, 0.0603], ["S", 0.3422, 0.3241, 0.9986], ["S", 0.3436, 0.3249, 0.1235], ["W", 0.8432, 0.9919, 0.0618], ["S", 0.5099, 0.6582, 0.9982], ["S", 0.511, 0.6595, 0.122], ["W", 0.6778, 0.1579, 0.0618], ["S", 0.3435, 0.8255, 0.9987], ["S", 0.3437, 0.8256, 0.123], ["W", 0.8435, 0.4909, 0.0613], ["S", 0.5117, 0.1579, 0.9996], ["S", 0.5096, 0.1589, 0.1236], ["W", 0.0096, 0.8236, 0.0617], ["S", 0.6771, 0.4907, 0.9979], ["S", 0.6746, 0.49, 0.1228], ["W", 0.0104, 0.3248, 0.0621], ["S", 0.6779, 0.9923, 0.9987], ["S", 0.6759, 0.9909, 0.1243], ["Al", 0.3308, 0.2703, 0.3388], ["Dy", 0.4765, 0.5924, 0.6907], ["Dy", 0.4715, 0.3787, 0.5538], ["Dy", 0.5213, 0.0027, 0.6969], ["O", 0.1555, 0.0768, 0.79], ["Dy", 0.1641, 0.6361, 0.666], ["O", 0.7291, 0.0321, 0.7235], ["O", 0.4771, 0.5764, 0.6008], ["O", 0.8797, 0.1314, 0.8134], ["O", 0.562, 0.2365, 0.5225], ["Dy", 0.714, 0.1687, 0.5411], ["O", 0.1868, 0.8913, 0.523], ["O", 0.7042, 0.6201, 0.6806], ["Al", 0.745, 0.1541, 0.4075], ["Dy", 0.091, 0.12, 0.582], ["Dy", 0.8439, 0.9413, 0.4598], ["O", 0.2448, 0.4585, 0.6632], ["O", 0.9388, 0.5458, 0.825], ["O", 0.1541, 0.2657, 0.8644], ["O", 0.5875, 0.9948, 0.3898], ["O", 0.4697, 0.4987, 0.4738], ["O", 0.8492, 0.9366, 0.3715], ["O", 0.6984, 0.5298, 0.5444], ["O", 0.8815, 0.3812, 0.508], ["O", 0.4144, 0.7719, 0.703], ["O", 0.5351, 0.9485, 0.5123], ["O", 0.5355, 0.0079, 0.7896], ["O", 0.1152, 0.4268, 0.4191], ["Dy", 0.9782, 0.4382, 0.3524], ["Dy", 0.2267, 0.0726, 0.4648], ["O", 0.9517, 0.5867, 0.4098], ["O", 0.7634, 0.9711, 0.2693], ["Dy", 0.9543, 0.3732, 0.7713], ["Dy", 0.3766, 0.7598, 0.7926], ["Al", 0.1773, 0.2929, 0.6973], ["O", 0.8444, 0.626, 0.2207], ["Dy", 0.3546, 0.0479, 0.8136], ["O", 0.3185, 0.7132, 0.4538], ["Dy", 0.7059, 0.462, 0.8222], ["O", 0.9204, 0.1823, 0.5708], ["O", 0.9818, 0.8858, 0.5896], ["Al", 0.4706, 0.8833, 0.4471], ["O", 0.6931, 0.2822, 0.41], ["O", 0.574, 0.7682, 0.429], ["O", 0.9724, 0.7008, 0.7282], ["O", 0.8148, 0.125, 0.465], ["O", 0.3114, 0.6861, 0.5942], ["O", 0.9679, 0.4107, 0.6875], ["Al", 0.2994, 0.7864, 0.3017], ["Dy", 0.7627, 0.4404, 0.6714], ["O", 0.6283, 0.8453, 0.8256], ["Al", 0.8298, 0.7311, 0.7281], ["O", 0.5572, 0.0259, 0.6119], ["O", 0.0762, 0.4615, 0.5896], ["O", 0.1689, 0.1186, 0.3181], ["Dy", 0.5357, 0.8184, 0.5804], ["O", 0.3118, 0.8445, 0.8634], ["O", 0.7414, 0.3611, 0.7531], ["O", 0.5328, 0.323, 0.6402], ["O", 0.2174, 0.1677, 0.6638], ["Al", 0.2731, 0.508, 0.5916], ["O", 0.8437, 0.5239, 0.3105], ["Al", 0.3992, 0.243, 0.686], ["O", 0.3824, 0.3689, 0.7247], ["O", 0.8607, 0.2104, 0.3548], ["Dy", 0.6325, 0.4886, 0.2769], ["Al", 0.0719, 0.7887, 0.5781], ["Dy", 0.3449, 0.5502, 0.4133], ["O", 0.4456, 0.6012, 0.7824], ["O", 0.3492, 0.2147, 0.4027], ["O", 0.0903, 0.8974, 0.4027], ["Dy", 0.3925, 0.0262, 0.5588], ["Dy", 0.8689, 0.7188, 0.3694], ["O", 0.3065, 0.9408, 0.3235], ["Dy", 0.2817, 0.5206, 0.2727], ["Dy", 0.1396, 0.7419, 0.4559], ["O", 0.4873, 0.2793, 0.824], ["O", 0.7153, 0.8725, 0.6362], ["O", 0.1256, 0.3026, 0.7636], ["O", 0.3844, 0.0944, 0.7184], ["O", 0.9146, 0.9116, 0.7135], ["O", 0.0165, 0.8207, 0.2976], ["O", 0.1279, 0.6446, 0.2834], ["Dy", 0.141, 0.9469, 0.7072], ["O", 0.1537, 0.5894, 0.7623], ["O", 0.743, 0.671, 0.7887], ["O", 0.6649, 0.6531, 0.3287], ["O", 0.7753, 0.6883, 0.4477], ["O", 0.2028, 0.8594, 0.634], ["Al", 0.1526, 0.9534, 0.3352], ["Al", 0.8366, 0.9994, 0.6811], ["O", 0.4621, 0.511, 0.2327], ["Dy", 0.9647, 0.1263, 0.3089], ["Al", 0.9374, 0.4952, 0.5673], ["O", 0.0483, 0.0994, 0.4891], ["O", 0.0736, 0.3527, 0.2874], ["O", 0.3662, 0.6942, 0.3391], ["Al", 0.7025, 0.0101, 0.7942], ["O", 0.3352, 0.1279, 0.8999], ["O", 0.4059, 0.7895, 0.2469], ["O", 0.5554, 0.5317, 0.8618], ["Al", 0.9513, 0.3034, 0.6281], ["Dy", 0.7656, 0.469, 0.4697], ["O", 0.9491, 0.6186, 0.6206], ["O", 0.2147, 0.8482, 0.7707], ["O", 0.8067, 0.3321, 0.6069], ["Dy", 0.7653, 0.7124, 0.5952], ["Dy", 0.6272, 0.8284, 0.3397], ["O", 0.3388, 0.431, 0.3377], ["Al", 0.6054, 0.6784, 0.8217], ["Al", 0.6167, 0.6645, 0.4747], ["Al", 0.9748, 0.6576, 0.2701], ["O", 0.2312, 0.3629, 0.5498], ["Dy", 0.4832, 0.1323, 0.3746], ["Al", 0.0533, 0.1551, 0.8081], ["O", 0.3674, 0.9776, 0.4407], ["O", 0.9972, 0.6463, 0.5252], ["O", 0.294, 0.1562, 0.5493], ["Al", 0.0641, 0.6789, 0.7829], ["Dy", 0.0398, 0.3099, 0.4951], ["O", 0.4842, 0.2827, 0.3095], ["O", 0.6895, 0.7933, 0.5263], ["O", 0.9888, 0.1775, 0.666], ["Dy", 0.3597, 0.3786, 0.8141], ["H", 0.4033, 0.8251, 0.2118], ["H", 0.7273, 0.9736, 0.2345], ["H", 0.486, 0.5556, 0.198], ["H", 0.8572, 0.7008, 0.1969], ["H", 0.3304, 0.838, 0.9007], ["H", 0.4185, 0.2167, 0.8877], ["H", 0.3621, 0.0991, 0.9323], ["H", 0.1407, 0.2314, 0.9006]]}, "structure_after_r2scan": {"lattice_angstrom": [[10.97, 0.0, 0.0], [-5.485, 9.5, 0.0], [0.0, 0.0, 24.965]], "sites_fractional": [["W", 0.1934, 0.6385, 0.0526], ["S", 0.8613, 0.3057, 0.9904], ["S", 0.8614, 0.3066, 0.1165], ["W", 0.3597, 0.9725, 0.053], ["S", 0.0264, 0.6384, 0.9898], ["S", 0.0278, 0.6383, 0.1158], ["W", 0.194, 0.139, 0.0532], ["S", 0.8613, 0.8059, 0.9897], ["S", 0.8596, 0.8049, 0.1151], ["W", 0.3605, 0.4725, 0.0526], ["S", 0.0272, 0.1392, 0.9905], ["S", 0.0273, 0.1388, 0.1161], ["W", 0.5283, 0.8067, 0.0524], ["S", 0.1934, 0.4719, 0.9898], ["S", 0.195, 0.4731, 0.1161], ["W", 0.5267, 0.3062, 0.0526], ["S", 0.1917, 0.9711, 0.9904], ["S", 0.1936, 0.972, 0.1162], ["W", 0.6937, 0.6383, 0.0519], ["S", 0.3596, 0.3062, 0.99], ["S", 0.3607, 0.3061, 0.1158], ["W", 0.8605, 0.9724, 0.0529], ["S", 0.527, 0.6394, 0.9893], ["S", 0.5283, 0.6401, 0.1144], ["W", 0.6958, 0.1392, 0.0537], ["S", 0.3605, 0.806, 0.9899], ["S", 0.3606, 0.8058, 0.1149], ["W", 0.8602, 0.4721, 0.0531], ["S", 0.5305, 0.1393, 0.9916], ["S", 0.5271, 0.1395, 0.1158], ["W", 0.0271, 0.8049, 0.0531], ["S", 0.6941, 0.4715, 0.9892], ["S", 0.6923, 0.4717, 0.1153], ["W", 0.0276, 0.306, 0.0534], ["S", 0.6951, 0.9735, 0.9899], ["S", 0.694, 0.9717, 0.1162], ["Al", 0.3299, 0.2799, 0.344], ["Dy", 0.4676, 0.5914, 0.6936], ["Dy", 0.4596, 0.3811, 0.5567], ["Dy", 0.5024, 0.9973, 0.696], ["O", 0.1399, 0.0681, 0.7892], ["Dy", 0.1644, 0.6414, 0.6716], ["O", 0.7144, 0.037, 0.7245], ["O", 0.469, 0.5773, 0.6037], ["O", 0.8688, 0.1312, 0.8145], ["O", 0.5692, 0.2552, 0.5236], ["Dy", 0.7142, 0.1753, 0.546], ["O", 0.1734, 0.9, 0.5246], ["O", 0.6924, 0.6234, 0.6877], ["Al", 0.7444, 0.1682, 0.4092], ["Dy", 0.0839, 0.1259, 0.5837], ["Dy", 0.8143, 0.9401, 0.4632], ["O", 0.2363, 0.4596, 0.6665], ["O", 0.9366, 0.5557, 0.8296], ["O", 0.1471, 0.2505, 0.8664], ["O", 0.5876, 0.0099, 0.3908], ["O", 0.4621, 0.5094, 0.4793], ["O", 0.8505, 0.9457, 0.3751], ["O", 0.6826, 0.5527, 0.5389], ["O", 0.8794, 0.389, 0.5131], ["O", 0.4054, 0.7673, 0.7044], ["O", 0.5475, 0.9579, 0.5128], ["O", 0.5184, 0.0053, 0.7909], ["O", 0.1208, 0.4412, 0.4225], ["Dy", 0.9861, 0.4528, 0.3557], ["Dy", 0.2036, 0.0747, 0.4656], ["O", 0.9496, 0.5925, 0.4139], ["O", 0.7638, 0.9875, 0.2735], ["Dy", 0.9473, 0.3787, 0.776], ["Dy", 0.3687, 0.7615, 0.7931], ["Al", 0.1685, 0.2938, 0.7006], ["O", 0.8531, 0.6243, 0.219], ["Dy", 0.335, 0.045, 0.8088], ["O", 0.3189, 0.7272, 0.4553], ["Dy", 0.7051, 0.4722, 0.8271], ["O", 0.9187, 0.1929, 0.575], ["O", 0.9794, 0.8934, 0.5982], ["Al", 0.4783, 0.8906, 0.4482], ["O", 0.6904, 0.2938, 0.4118], ["O", 0.5768, 0.7898, 0.4312], ["O", 0.9599, 0.7012, 0.7329], ["O", 0.8122, 0.1407, 0.4675], ["O", 0.307, 0.6891, 0.5967], ["O", 0.9598, 0.418, 0.6926], ["Al", 0.2994, 0.7939, 0.3045], ["Dy", 0.7553, 0.4442, 0.6775], ["O", 0.6151, 0.8483, 0.8279], ["Al", 0.8203, 0.7351, 0.7344], ["O", 0.5399, 0.0271, 0.6108], ["O", 0.0695, 0.4715, 0.5971], ["O", 0.17, 0.1277, 0.322], ["Dy", 0.5292, 0.8221, 0.5824], ["O", 0.2606, 0.8296, 0.8567], ["O", 0.7371, 0.3685, 0.7597], ["O", 0.528, 0.3387, 0.6423], ["O", 0.209, 0.1719, 0.6641], ["Al", 0.267, 0.5118, 0.5951], ["O", 0.8424, 0.5361, 0.3144], ["Al", 0.3907, 0.2478, 0.6862], ["O", 0.3697, 0.3678, 0.7273], ["O", 0.8666, 0.226, 0.359], ["Dy", 0.6308, 0.4945, 0.2824], ["Al", 0.0653, 0.7949, 0.5805], ["Dy", 0.355, 0.5675, 0.4181], ["O", 0.4386, 0.6026, 0.7854], ["O", 0.3427, 0.2239, 0.4083], ["O", 0.0935, 0.9003, 0.4028], ["Dy", 0.3969, 0.0361, 0.5466], ["Dy", 0.8699, 0.7293, 0.3728], ["O", 0.3088, 0.9496, 0.3266], ["Dy", 0.2889, 0.5299, 0.2774], ["Dy", 0.1373, 0.7491, 0.4592], ["O", 0.4801, 0.2831, 0.823], ["O", 0.705, 0.8763, 0.6396], ["O", 0.1181, 0.3041, 0.7673], ["O", 0.3745, 0.0973, 0.7168], ["O", 0.9015, 0.9137, 0.7167], ["O", 0.016, 0.8312, 0.2973], ["O", 0.1254, 0.6511, 0.29], ["Dy", 0.126, 0.9437, 0.7031], ["O", 0.1469, 0.5897, 0.7672], ["O", 0.7377, 0.6779, 0.7957], ["O", 0.666, 0.6644, 0.3306], ["O", 0.7729, 0.6963, 0.4494], ["O", 0.1845, 0.8435, 0.6373], ["Al", 0.1533, 0.9604, 0.3357], ["Al", 0.8262, 0.0042, 0.6844], ["O", 0.4623, 0.5129, 0.2331], ["Dy", 0.9652, 0.1353, 0.314], ["Al", 0.9309, 0.5005, 0.5727], ["O", 0.0296, 0.0994, 0.4925], ["O", 0.0802, 0.3622, 0.2907], ["O", 0.3743, 0.7074, 0.3403], ["Al", 0.6891, 0.0132, 0.7952], ["O", 0.3613, 0.134, 0.8967], ["O", 0.3919, 0.7887, 0.2459], ["O", 0.5438, 0.5343, 0.8666], ["Al", 0.9457, 0.3108, 0.6337], ["Dy", 0.7649, 0.4707, 0.4712], ["O", 0.912, 0.6164, 0.6218], ["O", 0.2143, 0.8473, 0.7602], ["O", 0.7985, 0.3345, 0.6123], ["Dy", 0.7617, 0.7179, 0.6038], ["Dy", 0.6296, 0.8397, 0.3433], ["O", 0.3469, 0.4445, 0.3422], ["Al", 0.5953, 0.6817, 0.8263], ["Al", 0.6295, 0.6478, 0.4921], ["Al", 0.9742, 0.665, 0.2733], ["O", 0.2211, 0.3662, 0.5532], ["Dy", 0.4778, 0.1406, 0.3814], ["Al", 0.0419, 0.1505, 0.8084], ["O", 0.3725, 0.9932, 0.4507], ["O", 0.9997, 0.6518, 0.5303], ["O", 0.2882, 0.1623, 0.5476], ["Al", 0.0624, 0.6864, 0.7859], ["Dy", 0.0344, 0.3152, 0.4966], ["O", 0.4833, 0.2912, 0.3152], ["O", 0.6894, 0.7994, 0.5326], ["O", 0.98, 0.1819, 0.6708], ["Dy", 0.3505, 0.3828, 0.816], ["H", 0.3825, 0.8232, 0.2116], ["H", 0.7209, 0.9958, 0.2413], ["H", 0.489, 0.562, 0.1992], ["H", 0.8655, 0.7028, 0.1977], ["H", 0.2782, 0.8306, 0.8945], ["H", 0.4343, 0.2251, 0.8708], ["H", 0.4213, 0.1095, 0.9172], ["H", 0.1544, 0.2004, 0.8968]]}, "definitions": "The barrier for holes is the channel's valence edge less the insulator's, and that for electrons is the insulator's conduction edge less the channel's. By our own rule, the glass's valence edge passes over one filled level for every 20 anions, which in oxides usually puts it 0.2 to 0.7 eV under the highest, and with nitrogen can put it further. Its conduction edge passes over up to as many empty levels that are spread over fewer than ten atoms.", "run_times": ["r²SCAN and HSE06 on the channel in our DFT code, 2 runs (3 to 12 atoms): 22 to 28 s each on 16 vCPUs (AMD EPYC, Intel Xeon).", "melt, quench and vibrations of the glass with PET-MAD, 6 runs (105 atoms): 849 to 992 s each on 4 vCPUs (Intel Xeon).", "r²SCAN relaxation of the glass in our DFT code, 6 runs (105 atoms): 105 to 225 s each on 16 vCPUs (AMD EPYC).", "levels of the glass in our DFT code, once with HSE06 and twice with dielectric-dependent PBE0, 6 runs (105 atoms): 198 to 584 s each on 16 vCPUs (AMD EPYC, Intel Xeon).", "melt and quench of the film with PET-MAD, 16 runs (132 atoms): 910 to 2,129 s each on 4 vCPUs (AMD EPYC, Intel Xeon).", "relaxation of the sheet on the film with PET-MAD and D3, 16 runs (168 atoms): 279 to 630 s each on 4 vCPUs (AMD EPYC, Intel Xeon).", "r²SCAN+rVV10 relaxation of the stack in our DFT code, 16 runs (168 atoms): 64 to 217 s each on 16 vCPUs (AMD EPYC, Intel Xeon)."]}